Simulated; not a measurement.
{"formula": "Ba3EuBr8", "space_group": "I4/mmm", "property": "Mössbauer parameters", "of": {"nucleus": "151Eu"}, "method": {"name": "r²SCAN+rVV10", "program": "dft", "known_error": "In our tests its isomer shifts missed 26 measured ones by 1.3 mm/s on average, of a range of 14."}, "notes": ["The parameters are for atoms at rest. Velocities are for the γ ray of 21.54 keV. The coupling is eQVzz, for the ground level's tabulated quadrupole moment Q of +903 mb (Stone, IAEA, INDC(NDS)-0833, 2021).", "The isomer shift is against EuF₃, from the density at the nucleus by a straight line that is fitted to the measured shifts of 26 sites. It spreads the shifts of Eu(II) about half as widely again as they are measured. For Eu(III) it has held only in oxides and a fluoride. Beside Cl and Br, r²SCAN left that ion partly divalent, and its shift 4 mm/s too low. We haven't compared this nucleus's calculated couplings with measured ones.", "Spin–orbit coupling is left out, which can move the gradients at and beside Eu. In our tests it moved some heavy elements' by next to nothing, and Bi's in Bi₂Se₃ by over half.", "The gradients are those of the magnetic state, whose order, uneven filling of the orbitals or slight distortion can give a site a gradient or an asymmetry that the structure's symmetry forbids.", "The remaining notes are on the crystal's structure and ground state.", "r²SCAN can make the volume of a compound of divalent Eu 5% too small.", "r²SCAN puts europium's filled 4f states too high, so the real gap may be much wider than r²SCAN's.", "r²SCAN+rVV10 can choose the wrong magnetic order, or give one to a crystal that really has none."], "caution": "The crystal's structure or ground state is in some doubt; see the notes after the results.", "structure": {"cell": {"a": 7.574, "c": 15.137}, "sites": [["Ba", "2a", 0, 0, 0], ["Ba", "4d", 0, 0.5, 0.25], ["Eu", "2b", 0, 0, 0.5], ["Br", "16m", 0.244, 0.244, 0.3778]], "relaxed_in": "r²SCAN+rVV10", "starting_structure": "a calculated one, made by putting other elements into a structure from the Materials Project or the Crystallography Open Database and relaxing it with the learned potential PET-OMat"}, "values": {"sites": {"Eu": {"isomer_shift_mm_per_s": -15.2, "quadrupole_coupling_mm_per_s": 0.03, "Vzz_1e21_V_per_m2": 0.022, "asymmetry": 0, "Vzz_axis": "along c"}}}, "ground_state": {"method": "r²SCAN+rVV10", "program": "dft", "energy_above_hull_meV_per_atom": 31, "magnetic_order": "ferromagnetic", "kind_of_order_is_decided_in_this_method": false}, "notes_on_the_results": {"notes": ["No hyperfine field is given, since in our tests at Eu and Gd its contact part was 3 to 8 times the whole measured field.", "The remaining notes are on the crystal's structure and ground state.", "The magnetic order is undecided, since the lowest states are too close to rank with confidence. The spins lie 7.6 Å or more apart and hardly couple, so they would be paramagnetic at all but the lowest temperatures."]}, "run_times": {"this_property": ["r²SCAN+rVV10 single point with electric field gradients (12 atoms, 128 k-points, spin-polarised): 39 s on 16 vCPUs (Intel Xeon)."]}}